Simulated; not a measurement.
{"subject": "A step of wet etching: the Si–N bond of Si(NH₂)₃–NHSiH₃, attacked in water by H₂O₂, keeping its O–O bond, with 3 further water molecules", "context": "The cluster is a free molecule that stands for one site of silicon nitride, with no lattice to hold it. The etchant is met in peroxide baths. Clusters and etchants are crossed systematically, so this needn't be a workable etch, and one step's rate isn't a film's etch rate.", "cluster_smiles": "N[Si:1](N)(N)[NH:2][SiH3]", "etchant_smiles": "[OH:3]O", "numbered_atoms": "1 is the centre, 2 leaves it, and 3 or an atom like it attacks. Protons on N, O, S and halogens are free to move, so the names are of the starting forms.", "total_charge": 0, "method": {"search": "A learned potential (OrbMol-v2), with a correction for the solvent that we fitted to DFT, searched at random for the complexes, intermediates and saddles, with protons passing directly or by way of the other molecules. It kept only paths on which the named etchant breaks the named bond, though a water may bind the centre too, and which leave the cluster's other bonds whole. So an attack by another of the molecules, on another bond or on a capping group may be faster. Most of that search ran on a quicker network that we taught to copy the potential, which then refined the lowest. All structures are closed shells, so no path by way of radicals, or of the solid's own electrons and holes, was searched.", "structures_and_vibrations": "B3LYP-D4 in PySCF, in a C-PCM continuum of water with SMD's radii (but at least 2 Å for metals), then converged the lowest candidates, followed each saddle downhill to both its ends by relaxations in short steps, and gave the vibrations, by differences of its forces. Its basis is def2-SVP on H to F, and def2-TZVP on heavier atoms without the main groups' f functions, with diffuse functions on N, chalcogens and halogens. Every structure, vibration and energy here is from DFT or beyond. ", "energies": "Final energies are single points by PySCF, in the def2-TZVPD basis with density fitting, in SMD's continuum of water at 25 °C, with SMD18's radii for Br and I and at least 2 Å for each metal. Elements past Kr have def2's scalar-relativistic core potentials, and there is no other relativity, no spin–orbit coupling and no counterpoise correction. The second continuum is C-PCM, with 1.2 times the van der Waals radii (1.32 Å for H, and at least 2.4 Å for metals) and no surface tensions. The values in a vacuum are on the same structures. There most ions with two or more negative charges don't bind their last electrons, which only the basis holds in. CCSD(T) is a composite estimate of its basis limit in a vacuum, with ωB97M-V's solvation energy added: Hartree–Fock in quadruple zeta, MP2's correlation extrapolated from triple and quadruple zeta (both by PySCF), and Psi4's DLPNO-CCSD(T) less its local MP2 in triple zeta, with its normal cut-offs, but for a tight one on pairs and looser ones on triples. The bases are jun-cc-pV(n+d)Z for H, B to F and Al to Cl, cc-pwCVnZ for the d block, and aug-cc-pwCVnZ less its highest diffuse shell for the heavier p block, with core potentials from Cu on. The d block's outer cores and the heavier p block's d shells are correlated, and other cores are frozen. On 14 small reactions of ours, the local approximation was 0.014 eV (0.6% of their mean size) from canonical CCSD(T) on average, and at most 0.04 eV (3%), and bound every complex a little too weakly.", "charges_and_bond_orders": "Charges, Wiberg's bond orders (both in intrinsic atomic orbitals) and frontier levels are ωB97M-V's in SMD. Atoms are numbered by their lines in that point's own structure, and angles are in degrees.", "free_energies": "A free energy adds to each method's energy the zero-point and thermal terms of a rigid rotor and harmonic oscillator, with Grimme's free-rotor entropy for soft modes, at 1 mol/L. Each state is the lowest arrangement that was found for it, with no symmetry number or entropy of conformers, so values are for one bond. Changes of conformer and of hydrogen bonds, the moves of protons away from an intermediate's centre or within the reactants' and products' complexes, and a metal's uptake of water are all taken to be fast.", "barriers_and_rates": "The barrier is the largest rise in free energy along the path, from the separate reactants, their complex, or any intermediate that is reached before that rise's top. B3LYP-D4, with estimated thermal terms, judges which minima off the path are so reached. But where such a minimum seemed deep enough to raise the barrier, and its way in lay within about 30 kJ/mol of that top, ωB97M-V at 25 °C settles it for all methods. Every method's barrier is along the path that is lowest by ωB97M-V, which needn't be its own lowest. Rates are Eyring's, with no tunnelling or recrossing. The continuum is that of pure water at 25 °C at every temperature, which is a rough stand-in for a hot or concentrated bath, and its own entropy is counted in the energy. Bringing molecules together costs a gas's entropy here, so a barrier from the separate reactants probably grows too fast with temperature, by roughly 15 kJ/mol in 100 K, and these rates give no reliable activation energy."}, "known_errors": "These calculations missed their check against measurements, in every method. On 31 measured rates of molecules in water, ωB97M-V's barriers are 13 kJ/mol (17%) off on average, which is over a hundredfold in rate. It orders 49 of 53 clearly different pairs of molecules' rates rightly, but its differences are about as far off as the measured ones are large. Against 19 etch rates of Si, Ge and their compounds, each taken as one site's barrier, it's 27 kJ/mol (30%) off, and orders only 16 of 21 clear pairs rightly, so it doesn't predict selectivities. Its 22 activation energies are 30 kJ/mol (51%) too low on average. No molecule tested an oxidation, fluoride's attack on Si, or any bond of Si or Ge but Si–O, and nothing tested HfO₂, ZrO₂, a low-k film or any III–V compound but AlN. For Si–N bonds, ωB97M-V's barriers are 38 kJ/mol (40%) too low on average against six etch rates of silicon nitride, and they wrongly make it faster than silica in dilute HF. In our own tests, three new searches in place of the one, with an earlier and less thorough way of following them up, moved 102 barriers by 4 kJ/mol (6%) on average, 13 of them by over 10, and by at most 26. Converging and vibrating the structures again in a triple-zeta basis on every atom moved 21 smaller cases' barriers by 1.2 kJ/mol (1.4%) on average, and by at most 4. The forces leave out the grid's response. Adding it, on a finer grid, moved 34 structures' free energies by 0.3 kJ/mol on average (0.4% of a typical barrier), and by at most 3.", "separate_reactants": {"about": "The zero of every level is the cluster alone at 1 mol/L, and the etchant together with its waters at 1 mol/L, each in the continuum.", "cluster": {"centre": "Si2", "centre's_charge": 1.74, "centre's_neighbours": [{"atoms": "Si2–N5", "group": "NH(Si), which leaves", "length_ang": 1.733, "bond_order": 0.74, "charge": -1.2, "hydrogen_bonds_accepted": 0}, {"atoms": "Si2–N1", "group": "NH₂", "length_ang": 1.723, "bond_order": 0.79, "charge": -1.05, "hydrogen_bonds_accepted": 0, "angle_from_the_leaving_atom": 103}, {"atoms": "Si2–N3", "group": "NH₂", "length_ang": 1.719, "bond_order": 0.81, "charge": -1.06, "hydrogen_bonds_accepted": 0, "angle_from_the_leaving_atom": 121}, {"atoms": "Si2–N4", "group": "NH₂", "length_ang": 1.72, "bond_order": 0.81, "charge": -1.05, "hydrogen_bonds_accepted": 0, "angle_from_the_leaving_atom": 104}], "highest_filled_eV": -9.282, "lowest_empty_eV": 0.824}, "etchant_with_its_waters": {"molecules": "H₂O₂ + 3 H₂O", "highest_filled_eV": -10.452}}, "mechanism": "associative: the centre takes a new group, and the bond breaks afterwards", "lowest_path_found": [{"point": "the reactants' complex", "molecules": "Si₂H₁₀N₄ + H₂O₂ + 3 H₂O", "free_energy_at_25_C_kJ_per_mol": {"ωB97M-V": 17.6, "PBE0-D3(BJ)": 4.8, "r²SCAN-D4": 4.9, "LC-ωPBE-D3(BJ)": 15.3, "ωB97M-V in C-PCM": 22.3}, "energy_without_thermal_terms_by_ωB97M-V_kJ_per_mol": -47.6, "centre": "Si2", "centre's_charge": 1.76, "centre's_neighbours": [{"atoms": "Si2–N5", "group": "NH(Si), which leaves", "length_ang": 1.723, "bond_order": 0.78, "charge": -1.19, "hydrogen_bonds_accepted": 0}, {"atoms": "Si2–N1", "group": "NH₂", "length_ang": 1.733, "bond_order": 0.77, "charge": -1.01, "hydrogen_bonds_accepted": 1, "angle_from_the_leaving_atom": 109}, {"atoms": "Si2–N3", "group": "NH₂", "length_ang": 1.729, "bond_order": 0.78, "charge": -1.0, "hydrogen_bonds_accepted": 1, "angle_from_the_leaving_atom": 107}, {"atoms": "Si2–N4", "group": "NH₂", "length_ang": 1.739, "bond_order": 0.76, "charge": -1.01, "hydrogen_bonds_accepted": 1, "angle_from_the_leaving_atom": 117}]}, {"point": "saddle 1", "what": "Between the two ends of its descents, Si2–O7 forms.", "unstable_mode_per_cm": "54i", "that_mode_mostly_changes": ["Si2–O7"], "free_energy_at_25_C_kJ_per_mol": {"ωB97M-V": 54.5, "PBE0-D3(BJ)": 51.7, "r²SCAN-D4": 44.1, "LC-ωPBE-D3(BJ)": 53.6, "ωB97M-V in C-PCM": 62.3}, "energy_without_thermal_terms_by_ωB97M-V_kJ_per_mol": -3.5, "centre": "Si2", "centre's_charge": 1.75, "centre's_neighbours": [{"atoms": "Si2–N5", "group": "NH(Si), which leaves", "length_ang": 1.709, "bond_order": 0.8, "charge": -1.18, "hydrogen_bonds_accepted": 0}, {"atoms": "Si2–N1", "group": "NH₃", "length_ang": 1.843, "bond_order": 0.54, "charge": -0.79, "hydrogen_bonds_accepted": 0, "angle_from_the_leaving_atom": 113}, {"atoms": "Si2–N3", "group": "NH₂", "length_ang": 1.7, "bond_order": 0.86, "charge": -1.04, "hydrogen_bonds_accepted": 0, "angle_from_the_leaving_atom": 121}, {"atoms": "Si2–N4", "group": "NH₂", "length_ang": 1.721, "bond_order": 0.81, "charge": -1.05, "hydrogen_bonds_accepted": 0, "angle_from_the_leaving_atom": 103}, {"atoms": "Si2–O7", "group": "O(O)", "length_ang": 2.656, "bond_order": 0.11, "charge": -0.56, "hydrogen_bonds_accepted": 2, "angle_from_the_leaving_atom": 76}]}, {"point": "intermediate 1", "what": "an adduct", "molecules": "Si₂H₁₂N₄O₂ + 3 H₂O", "free_energy_at_25_C_kJ_per_mol": {"ωB97M-V": -4.6, "PBE0-D3(BJ)": -7.8, "r²SCAN-D4": -13.5, "LC-ωPBE-D3(BJ)": -9.2, "ωB97M-V in C-PCM": 3.6}, "energy_without_thermal_terms_by_ωB97M-V_kJ_per_mol": -71.2, "centre": "Si2", "centre's_charge": 1.71, "centre's_neighbours": [{"atoms": "Si2–N5", "group": "NH(Si), which leaves", "length_ang": 1.747, "bond_order": 0.73, "charge": -1.18, "hydrogen_bonds_accepted": 0}, {"atoms": "Si2–N1", "group": "NH₂", "length_ang": 1.755, "bond_order": 0.74, "charge": -1.0, "hydrogen_bonds_accepted": 1, "angle_from_the_leaving_atom": 119}, {"atoms": "Si2–N3", "group": "NH₂", "length_ang": 1.758, "bond_order": 0.73, "charge": -0.99, "hydrogen_bonds_accepted": 1, "angle_from_the_leaving_atom": 119}, {"atoms": "Si2–N4", "group": "NH₃", "length_ang": 2.011, "bond_order": 0.41, "charge": -0.77, "hydrogen_bonds_accepted": 0, "angle_from_the_leaving_atom": 89}, {"atoms": "Si2–O7", "group": "O(O)", "length_ang": 1.791, "bond_order": 0.52, "charge": -0.56, "hydrogen_bonds_accepted": 0, "angle_from_the_leaving_atom": 86}]}, {"point": "saddle 2", "what": "Between the two ends of its descents, H27 moves from O10 to N5.", "unstable_mode_per_cm": "923i", "that_mode_mostly_changes": ["O10–H27", "N5–H27"], "free_energy_at_25_C_kJ_per_mol": {"ωB97M-V": 44.1, "PBE0-D3(BJ)": 34.6, "r²SCAN-D4": 21.9, "LC-ωPBE-D3(BJ)": 37.9, "ωB97M-V in C-PCM": 48.8}, "energy_without_thermal_terms_by_ωB97M-V_kJ_per_mol": -16.7, "centre": "Si2", "centre's_charge": 1.71, "centre's_neighbours": [{"atoms": "Si2–N5", "group": "NH₂(Si), which leaves", "length_ang": 1.908, "bond_order": 0.51, "charge": -1.03, "hydrogen_bonds_accepted": 0}, {"atoms": "Si2–N1", "group": "NH₂", "length_ang": 1.715, "bond_order": 0.83, "charge": -1.03, "hydrogen_bonds_accepted": 0, "angle_from_the_leaving_atom": 92}, {"atoms": "Si2–N3", "group": "NH₂", "length_ang": 1.71, "bond_order": 0.84, "charge": -1.03, "hydrogen_bonds_accepted": 0, "angle_from_the_leaving_atom": 94}, {"atoms": "Si2–N4", "group": "NH₃", "length_ang": 2.022, "bond_order": 0.41, "charge": -0.76, "hydrogen_bonds_accepted": 0, "angle_from_the_leaving_atom": 178}, {"atoms": "Si2–O7", "group": "O(O)", "length_ang": 1.737, "bond_order": 0.57, "charge": -0.56, "hydrogen_bonds_accepted": 1, "angle_from_the_leaving_atom": 92}], "other_changing_bonds": [{"atoms": "N5–H27", "length_ang": 1.237, "bond_order": 0.49}, {"atoms": "O10–H27", "length_ang": 1.286, "bond_order": 0.37}]}, {"point": "intermediate 2", "what": "an adduct", "molecules": "Si₂H₁₂N₄O₂ + 3 H₂O", "free_energy_at_25_C_kJ_per_mol": {"ωB97M-V": 31.9, "PBE0-D3(BJ)": 27.3, "r²SCAN-D4": 15.9, "LC-ωPBE-D3(BJ)": 28.0, "ωB97M-V in C-PCM": 40.8}, "energy_without_thermal_terms_by_ωB97M-V_kJ_per_mol": -32.4, "centre": "Si2", "centre's_charge": 1.72, "centre's_neighbours": [{"atoms": "Si2–N5", "group": "NH₂(Si), which leaves", "length_ang": 2.023, "bond_order": 0.41, "charge": -0.94, "hydrogen_bonds_accepted": 0}, {"atoms": "Si2–N1", "group": "NH₂", "length_ang": 1.717, "bond_order": 0.82, "charge": -1.03, "hydrogen_bonds_accepted": 0, "angle_from_the_leaving_atom": 89}, {"atoms": "Si2–N3", "group": "NH₂", "length_ang": 1.71, "bond_order": 0.84, "charge": -1.03, "hydrogen_bonds_accepted": 0, "angle_from_the_leaving_atom": 90}, {"atoms": "Si2–N4", "group": "NH₃", "length_ang": 1.973, "bond_order": 0.44, "charge": -0.77, "hydrogen_bonds_accepted": 0, "angle_from_the_leaving_atom": 178}, {"atoms": "Si2–O7", "group": "O(O)", "length_ang": 1.698, "bond_order": 0.64, "charge": -0.63, "hydrogen_bonds_accepted": 0, "angle_from_the_leaving_atom": 91}]}, {"point": "saddle 3", "what": "Between the two ends of its descents, Si2–N5 breaks.", "unstable_mode_per_cm": "70i", "that_mode_mostly_changes": ["Si2–N5"], "free_energy_at_25_C_kJ_per_mol": {"ωB97M-V": 40.0, "PBE0-D3(BJ)": 37.6, "r²SCAN-D4": 25.4, "LC-ωPBE-D3(BJ)": 41.2, "ωB97M-V in C-PCM": 46.1}, "energy_without_thermal_terms_by_ωB97M-V_kJ_per_mol": -7.7, "centre": "Si2", "centre's_charge": 1.8, "centre's_neighbours": [{"atoms": "Si2–N5", "group": "NH₂(Si), which leaves", "length_ang": 3.025, "bond_order": 0.06, "charge": -1.03, "hydrogen_bonds_accepted": 0}, {"atoms": "Si2–N1", "group": "NH₂", "length_ang": 1.695, "bond_order": 0.85, "charge": -1.04, "hydrogen_bonds_accepted": 0, "angle_from_the_leaving_atom": 80}, {"atoms": "Si2–N3", "group": "NH₂", "length_ang": 1.687, "bond_order": 0.88, "charge": -1.04, "hydrogen_bonds_accepted": 0, "angle_from_the_leaving_atom": 77}, {"atoms": "Si2–N4", "group": "NH₃", "length_ang": 1.853, "bond_order": 0.55, "charge": -0.79, "hydrogen_bonds_accepted": 0, "angle_from_the_leaving_atom": 180}, {"atoms": "Si2–O7", "group": "O(O)", "length_ang": 1.659, "bond_order": 0.71, "charge": -0.61, "hydrogen_bonds_accepted": 0, "angle_from_the_leaving_atom": 78}]}, {"point": "the products' complex", "molecules": "SiH₉N₃O₃ + SiH₅N + 2 H₂O", "free_energy_at_25_C_kJ_per_mol": {"ωB97M-V": -38.7, "PBE0-D3(BJ)": -36.6, "r²SCAN-D4": -49.8, "LC-ωPBE-D3(BJ)": -40.0, "ωB97M-V in C-PCM": -29.3}, "energy_without_thermal_terms_by_ωB97M-V_kJ_per_mol": -99.5, "centre": "Si2", "centre's_charge": 1.76, "centre's_neighbours": [{"atoms": "Si2–N5", "group": "NH₂(Si), which leaves", "length_ang": 4.493, "bond_order": 0, "charge": -1.0, "hydrogen_bonds_accepted": 1}, {"atoms": "Si2–N1", "group": "NH₃", "length_ang": 2.009, "bond_order": 0.4, "charge": -0.77, "hydrogen_bonds_accepted": 0}, {"atoms": "Si2–N3", "group": "NH₂", "length_ang": 1.723, "bond_order": 0.8, "charge": -1.04, "hydrogen_bonds_accepted": 0}, {"atoms": "Si2–N4", "group": "NH₂", "length_ang": 1.753, "bond_order": 0.73, "charge": -1.01, "hydrogen_bonds_accepted": 1}, {"atoms": "Si2–O8", "group": "O(O)", "length_ang": 1.787, "bond_order": 0.52, "charge": -0.54, "hydrogen_bonds_accepted": 1}, {"atoms": "Si2–O11", "group": "OH", "length_ang": 1.686, "bond_order": 0.68, "charge": -0.92, "hydrogen_bonds_accepted": 0}]}], "barrier": {"at_25_C_kJ_per_mol": {"ωB97M-V": 54.5, "PBE0-D3(BJ)": 51.7, "r²SCAN-D4": 44.1, "LC-ωPBE-D3(BJ)": 53.6, "ωB97M-V in C-PCM": 62.3}, "range_over_the_methods_kJ_per_mol": 18.2, "that_range_as_percent_of_ωB97M-V's_barrier": 33, "by_ωB97M-V_it_runs": "from the separate reactants to saddle 1", "its_parts_by_ωB97M-V_kJ_per_mol": {"energy_in_a_vacuum": -29.3, "the_continuum": 25.7, "zero_point_energy": 6.7, "thermal_enthalpy": -0.3, "minus_T_times_entropy": 51.7}, "the_same_rise_by_the_structures'_B3LYP-D4_kJ_per_mol": 51.3}, "rates": [{"celsius": 25, "barrier_by_ωB97M-V_kJ_per_mol": 54.5, "log10_of_the_rate_per_second_with_1_mol_per_L_of_etchant": {"ωB97M-V": 3.2, "PBE0-D3(BJ)": 3.7, "r²SCAN-D4": 5.1, "LC-ωPBE-D3(BJ)": 3.4, "ωB97M-V in C-PCM": 1.9}, "log10_of_the_dilute_rate_constant_from_the_separate_reactants_by_ωB97M-V_L_per_mol_s": 3.2}, {"celsius": 80, "barrier_by_ωB97M-V_kJ_per_mol": 64.9, "log10_of_the_rate_per_second_with_1_mol_per_L_of_etchant": {"ωB97M-V": 3.3, "PBE0-D3(BJ)": 3.7, "r²SCAN-D4": 4.8, "LC-ωPBE-D3(BJ)": 3.4, "ωB97M-V in C-PCM": 2.1}}], "another_path": {"mechanism": "associative: the centre takes a new group, and the bond breaks afterwards", "points": ["the reactants' complex", "saddle 1", "intermediate 1", {"point": "saddle 4", "what": "Between the two ends of its descents, H17 moves from O8 to N4.", "unstable_mode_per_cm": "950i", "that_mode_mostly_changes": ["N4–H17", "O8–H17"], "free_energy_at_25_C_kJ_per_mol": {"ωB97M-V": 20.4, "PBE0-D3(BJ)": 7.8, "r²SCAN-D4": -1.1, "LC-ωPBE-D3(BJ)": 11.6, "ωB97M-V in C-PCM": 34.5}, "energy_without_thermal_terms_by_ωB97M-V_kJ_per_mol": -40.1, "centre": "Si2", "centre's_charge": 1.71, "centre's_neighbours": [{"atoms": "Si2–N5", "group": "NH(Si), which leaves", "length_ang": 1.735, "bond_order": 0.77, "charge": -1.18, "hydrogen_bonds_accepted": 0}, {"atoms": "Si2–N1", "group": "NH₃", "length_ang": 2.027, "bond_order": 0.4, "charge": -0.76, "hydrogen_bonds_accepted": 0, "angle_from_the_leaving_atom": 91}, {"atoms": "Si2–N3", "group": "NH₂", "length_ang": 1.746, "bond_order": 0.76, "charge": -1.0, "hydrogen_bonds_accepted": 1, "angle_from_the_leaving_atom": 124}, {"atoms": "Si2–N4", "group": "NH₂", "length_ang": 1.854, "bond_order": 0.58, "charge": -0.91, "hydrogen_bonds_accepted": 1, "angle_from_the_leaving_atom": 97}, {"atoms": "Si2–O7", "group": "O(O)", "length_ang": 1.739, "bond_order": 0.62, "charge": -0.57, "hydrogen_bonds_accepted": 1, "angle_from_the_leaving_atom": 117}], "other_changing_bonds": [{"atoms": "N4–H17", "length_ang": 1.301, "bond_order": 0.42}, {"atoms": "O8–H17", "length_ang": 1.196, "bond_order": 0.44}]}, {"point": "intermediate 3", "what": "an adduct", "molecules": "Si₂H₁₂N₄O₂ + 3 H₂O", "free_energy_at_25_C_kJ_per_mol": {"ωB97M-V": 5.3, "PBE0-D3(BJ)": 0.2, "r²SCAN-D4": -10.4, "LC-ωPBE-D3(BJ)": -0.1, "ωB97M-V in C-PCM": 15.5}, "energy_without_thermal_terms_by_ωB97M-V_kJ_per_mol": -57.9, "centre": "Si2", "centre's_charge": 1.73, "centre's_neighbours": [{"atoms": "Si2–N5", "group": "NH(Si), which leaves", "length_ang": 1.739, "bond_order": 0.73, "charge": -1.2, "hydrogen_bonds_accepted": 0}, {"atoms": "Si2–N1", "group": "NH₃", "length_ang": 1.968, "bond_order": 0.45, "charge": -0.76, "hydrogen_bonds_accepted": 0, "angle_from_the_leaving_atom": 94}, {"atoms": "Si2–N3", "group": "NH₂", "length_ang": 1.716, "bond_order": 0.84, "charge": -1.04, "hydrogen_bonds_accepted": 0, "angle_from_the_leaving_atom": 123}, {"atoms": "Si2–N4", "group": "NH₃", "length_ang": 1.962, "bond_order": 0.45, "charge": -0.77, "hydrogen_bonds_accepted": 0, "angle_from_the_leaving_atom": 92}, {"atoms": "Si2–O7", "group": "O(O)", "length_ang": 1.698, "bond_order": 0.67, "charge": -0.63, "hydrogen_bonds_accepted": 0, "angle_from_the_leaving_atom": 115}], "imaginary_modes_counted_as_real_per_cm": ["36i"]}, {"point": "saddle 5", "what": "Between the two ends of its descents, Si2–O7 forms.", "unstable_mode_per_cm": "175i", "that_mode_mostly_changes": ["Si2–O7"], "free_energy_at_25_C_kJ_per_mol": {"ωB97M-V": 17.3, "PBE0-D3(BJ)": 13.9, "r²SCAN-D4": 2.7, "LC-ωPBE-D3(BJ)": 13.8, "ωB97M-V in C-PCM": 31.5}, "energy_without_thermal_terms_by_ωB97M-V_kJ_per_mol": -46.3, "centre": "Si2", "centre's_charge": 1.74, "centre's_neighbours": [{"atoms": "Si2–N5", "group": "NH(Si), which leaves", "length_ang": 1.747, "bond_order": 0.71, "charge": -1.2, "hydrogen_bonds_accepted": 0}, {"atoms": "Si2–N1", "group": "NH₃", "length_ang": 1.98, "bond_order": 0.44, "charge": -0.76, "hydrogen_bonds_accepted": 0, "angle_from_the_leaving_atom": 94}, {"atoms": "Si2–N3", "group": "NH₂", "length_ang": 1.752, "bond_order": 0.77, "charge": -0.99, "hydrogen_bonds_accepted": 1, "angle_from_the_leaving_atom": 112}, {"atoms": "Si2–N4", "group": "NH₃", "length_ang": 1.976, "bond_order": 0.44, "charge": -0.75, "hydrogen_bonds_accepted": 0, "angle_from_the_leaving_atom": 93}, {"atoms": "Si2–O7", "group": "O(O)", "length_ang": 2.208, "bond_order": 0.18, "charge": -0.58, "hydrogen_bonds_accepted": 2, "angle_from_the_leaving_atom": 149}, {"atoms": "Si2–O8", "group": "O(O)", "length_ang": 1.693, "bond_order": 0.6, "charge": -0.63, "hydrogen_bonds_accepted": 0, "angle_from_the_leaving_atom": 106}], "other_imaginary_modes_counted_as_real_per_cm": ["81i"]}, {"point": "intermediate 4", "what": "an adduct", "molecules": "Si₂H₁₂N₄O₂ + 3 H₂O", "free_energy_at_25_C_kJ_per_mol": {"ωB97M-V": -3.2, "PBE0-D3(BJ)": -7.2, "r²SCAN-D4": -20.2, "LC-ωPBE-D3(BJ)": -5.3, "ωB97M-V in C-PCM": 12.4}, "energy_without_thermal_terms_by_ωB97M-V_kJ_per_mol": -80.1, "centre": "Si2", "centre's_charge": 1.74, "centre's_neighbours": [{"atoms": "Si2–N5", "group": "NH(Si), which leaves", "length_ang": 1.806, "bond_order": 0.63, "charge": -1.16, "hydrogen_bonds_accepted": 1}, {"atoms": "Si2–N1", "group": "NH₃", "length_ang": 1.974, "bond_order": 0.44, "charge": -0.76, "hydrogen_bonds_accepted": 0, "angle_from_the_leaving_atom": 91}, {"atoms": "Si2–N3", "group": "NH₂", "length_ang": 1.791, "bond_order": 0.69, "charge": -0.99, "hydrogen_bonds_accepted": 1, "angle_from_the_leaving_atom": 104}, {"atoms": "Si2–N4", "group": "NH₃", "length_ang": 1.987, "bond_order": 0.43, "charge": -0.75, "hydrogen_bonds_accepted": 0, "angle_from_the_leaving_atom": 90}, {"atoms": "Si2–O7", "group": "O(O)", "length_ang": 1.757, "bond_order": 0.48, "charge": -0.66, "hydrogen_bonds_accepted": 0, "angle_from_the_leaving_atom": 152}, {"atoms": "Si2–O8", "group": "O(O)", "length_ang": 1.759, "bond_order": 0.48, "charge": -0.65, "hydrogen_bonds_accepted": 0, "angle_from_the_leaving_atom": 100}]}, {"point": "saddle 6", "what": "Between the two ends of its descents, H24 moves from O11 to N5.", "unstable_mode_per_cm": "132i", "that_mode_mostly_changes": ["O11–H24"], "free_energy_at_25_C_kJ_per_mol": {"ωB97M-V": 41.5, "PBE0-D3(BJ)": 31.3, "r²SCAN-D4": 15.5, "LC-ωPBE-D3(BJ)": 35.6, "ωB97M-V in C-PCM": 54.3}, "energy_without_thermal_terms_by_ωB97M-V_kJ_per_mol": -35.8, "note": "By ωB97M-V, with the thermal terms, it lies under a neighbouring minimum, and so is no barrier from that side.", "centre": "Si2", "centre's_charge": 1.75, "centre's_neighbours": [{"atoms": "Si2–N5", "group": "NH₂(Si), which leaves", "length_ang": 1.891, "bond_order": 0.52, "charge": -1.0, "hydrogen_bonds_accepted": 0}, {"atoms": "Si2–N1", "group": "NH₃", "length_ang": 1.969, "bond_order": 0.45, "charge": -0.76, "hydrogen_bonds_accepted": 0, "angle_from_the_leaving_atom": 88}, {"atoms": "Si2–N3", "group": "NH₂", "length_ang": 1.775, "bond_order": 0.71, "charge": -1.0, "hydrogen_bonds_accepted": 1, "angle_from_the_leaving_atom": 102}, {"atoms": "Si2–N4", "group": "NH₃", "length_ang": 1.954, "bond_order": 0.47, "charge": -0.77, "hydrogen_bonds_accepted": 0, "angle_from_the_leaving_atom": 88}, {"atoms": "Si2–O7", "group": "O(O)", "length_ang": 1.735, "bond_order": 0.5, "charge": -0.64, "hydrogen_bonds_accepted": 0, "angle_from_the_leaving_atom": 150}, {"atoms": "Si2–O8", "group": "O(O)", "length_ang": 1.754, "bond_order": 0.49, "charge": -0.65, "hydrogen_bonds_accepted": 0, "angle_from_the_leaving_atom": 98}], "other_changing_bonds": [{"atoms": "N5–H24", "length_ang": 1.144, "bond_order": 0.6}, {"atoms": "O11–H24", "length_ang": 1.437, "bond_order": 0.26}]}, {"point": "intermediate 5", "what": "an adduct", "molecules": "Si₂H₁₃N₄O₂⁺ + OH⁻ + 2 H₂O", "free_energy_at_25_C_kJ_per_mol": {"ωB97M-V": 42.6, "PBE0-D3(BJ)": 33.0, "r²SCAN-D4": 17.5, "LC-ωPBE-D3(BJ)": 37.0, "ωB97M-V in C-PCM": 55.8}, "energy_without_thermal_terms_by_ωB97M-V_kJ_per_mol": -35.9, "centre": "Si2", "centre's_charge": 1.75, "centre's_neighbours": [{"atoms": "Si2–N5", "group": "NH₂(Si), which leaves", "length_ang": 1.897, "bond_order": 0.51, "charge": -0.99, "hydrogen_bonds_accepted": 0}, {"atoms": "Si2–N1", "group": "NH₃", "length_ang": 1.969, "bond_order": 0.45, "charge": -0.76, "hydrogen_bonds_accepted": 0, "angle_from_the_leaving_atom": 88}, {"atoms": "Si2–N3", "group": "NH₂", "length_ang": 1.773, "bond_order": 0.72, "charge": -1.01, "hydrogen_bonds_accepted": 1, "angle_from_the_leaving_atom": 102}, {"atoms": "Si2–N4", "group": "NH₃", "length_ang": 1.952, "bond_order": 0.47, "charge": -0.77, "hydrogen_bonds_accepted": 0, "angle_from_the_leaving_atom": 88}, {"atoms": "Si2–O7", "group": "O(O)", "length_ang": 1.734, "bond_order": 0.5, "charge": -0.64, "hydrogen_bonds_accepted": 0, "angle_from_the_leaving_atom": 150}, {"atoms": "Si2–O8", "group": "O(O)", "length_ang": 1.752, "bond_order": 0.49, "charge": -0.65, "hydrogen_bonds_accepted": 0, "angle_from_the_leaving_atom": 98}]}, {"point": "saddle 7", "what": "Between the two ends of its descents, H25 moves from N4 to O9.", "unstable_mode_per_cm": "912i", "that_mode_mostly_changes": ["O9–H25", "N4–H25"], "free_energy_at_25_C_kJ_per_mol": {"ωB97M-V": 38.6, "PBE0-D3(BJ)": 27.4, "r²SCAN-D4": 11.8, "LC-ωPBE-D3(BJ)": 31.9, "ωB97M-V in C-PCM": 50.9}, "energy_without_thermal_terms_by_ωB97M-V_kJ_per_mol": -30.5, "note": "By ωB97M-V, with the thermal terms, it lies under a neighbouring minimum, and so is no barrier from that side.", "centre": "Si2", "centre's_charge": 1.75, "centre's_neighbours": [{"atoms": "Si2–N5", "group": "NH₂(Si), which leaves", "length_ang": 2.006, "bond_order": 0.42, "charge": -0.92, "hydrogen_bonds_accepted": 0}, {"atoms": "Si2–N1", "group": "NH₃", "length_ang": 1.959, "bond_order": 0.46, "charge": -0.76, "hydrogen_bonds_accepted": 0, "angle_from_the_leaving_atom": 179}, {"atoms": "Si2–N3", "group": "NH₂", "length_ang": 1.774, "bond_order": 0.7, "charge": -1.01, "hydrogen_bonds_accepted": 1, "angle_from_the_leaving_atom": 89}, {"atoms": "Si2–N4", "group": "NH₃", "length_ang": 1.846, "bond_order": 0.57, "charge": -0.87, "hydrogen_bonds_accepted": 0, "angle_from_the_leaving_atom": 91}, {"atoms": "Si2–O7", "group": "O(O)", "length_ang": 1.748, "bond_order": 0.48, "charge": -0.62, "hydrogen_bonds_accepted": 0, "angle_from_the_leaving_atom": 89}, {"atoms": "Si2–O8", "group": "O(O)", "length_ang": 1.744, "bond_order": 0.5, "charge": -0.64, "hydrogen_bonds_accepted": 0, "angle_from_the_leaving_atom": 88}], "other_changing_bonds": [{"atoms": "N4–H25", "length_ang": 1.243, "bond_order": 0.48}, {"atoms": "O9–H25", "length_ang": 1.274, "bond_order": 0.38}]}, {"point": "intermediate 6", "what": "an adduct", "molecules": "Si₂H₁₂N₄O₂ + 3 H₂O", "free_energy_at_25_C_kJ_per_mol": {"ωB97M-V": 22.8, "PBE0-D3(BJ)": 18.7, "r²SCAN-D4": 5.0, "LC-ωPBE-D3(BJ)": 21.8, "ωB97M-V in C-PCM": 34.4}, "energy_without_thermal_terms_by_ωB97M-V_kJ_per_mol": -54.7, "centre": "Si2", "centre's_charge": 1.74, "centre's_neighbours": [{"atoms": "Si2–N5", "group": "NH₂(Si), which leaves", "length_ang": 1.993, "bond_order": 0.43, "charge": -0.93, "hydrogen_bonds_accepted": 0}, {"atoms": "Si2–N1", "group": "NH₃", "length_ang": 1.982, "bond_order": 0.43, "charge": -0.75, "hydrogen_bonds_accepted": 0, "angle_from_the_leaving_atom": 179}, {"atoms": "Si2–N3", "group": "NH₂", "length_ang": 1.792, "bond_order": 0.68, "charge": -0.99, "hydrogen_bonds_accepted": 1, "angle_from_the_leaving_atom": 89}, {"atoms": "Si2–N4", "group": "NH₂", "length_ang": 1.798, "bond_order": 0.66, "charge": -0.99, "hydrogen_bonds_accepted": 1, "angle_from_the_leaving_atom": 92}, {"atoms": "Si2–O7", "group": "O(O)", "length_ang": 1.758, "bond_order": 0.48, "charge": -0.65, "hydrogen_bonds_accepted": 0, "angle_from_the_leaving_atom": 89}, {"atoms": "Si2–O8", "group": "O(O)", "length_ang": 1.765, "bond_order": 0.47, "charge": -0.63, "hydrogen_bonds_accepted": 0, "angle_from_the_leaving_atom": 89}]}, {"point": "saddle 8", "what": "Between the two ends of its descents, Si2–N5 breaks.", "unstable_mode_per_cm": "30i", "that_mode_mostly_changes": ["Si2–N5"], "free_energy_at_25_C_kJ_per_mol": {"ωB97M-V": 27.5, "PBE0-D3(BJ)": 26.7, "r²SCAN-D4": 12.7, "LC-ωPBE-D3(BJ)": 29.2, "ωB97M-V in C-PCM": 42.6}, "energy_without_thermal_terms_by_ωB97M-V_kJ_per_mol": -31.9, "centre": "Si2", "centre's_charge": 1.8, "centre's_neighbours": [{"atoms": "Si2–N5", "group": "NH₂(Si), which leaves", "length_ang": 3.018, "bond_order": 0.06, "charge": -1.01, "hydrogen_bonds_accepted": 0}, {"atoms": "Si2–N1", "group": "NH₃", "length_ang": 1.887, "bond_order": 0.5, "charge": -0.76, "hydrogen_bonds_accepted": 0, "angle_from_the_leaving_atom": 177}, {"atoms": "Si2–N3", "group": "NH₂", "length_ang": 1.741, "bond_order": 0.76, "charge": -1.0, "hydrogen_bonds_accepted": 1, "angle_from_the_leaving_atom": 80}, {"atoms": "Si2–N4", "group": "NH₂", "length_ang": 1.754, "bond_order": 0.74, "charge": -1.01, "hydrogen_bonds_accepted": 1, "angle_from_the_leaving_atom": 82}, {"atoms": "Si2–O7", "group": "O(O)", "length_ang": 1.708, "bond_order": 0.55, "charge": -0.62, "hydrogen_bonds_accepted": 0, "angle_from_the_leaving_atom": 79}, {"atoms": "Si2–O8", "group": "O(O)", "length_ang": 1.753, "bond_order": 0.48, "charge": -0.58, "hydrogen_bonds_accepted": 1, "angle_from_the_leaving_atom": 85}], "other_imaginary_modes_counted_as_real_per_cm": ["80i"]}, "the products' complex"], "barrier_at_25_C_kJ_per_mol": {"ωB97M-V": 54.5, "PBE0-D3(BJ)": 51.7, "r²SCAN-D4": 44.1, "LC-ωPBE-D3(BJ)": 53.6, "ωB97M-V in C-PCM": 62.3}}, "net_reaction": {"about": "That bond's reaction with the neutral reagent, between separate molecules in the continuum with no explicit water, each at 1 mol/L but for water, which is pure. Against eight measured equilibria, ωB97M-V's net reactions are 28 kJ/mol (109%) too favourable for the four in which HF replaces a borate's OH, and 6 (47%) off on average for the rest.", "smiles": "N[Si](N)(N)N[SiH3] + OO >> N[SiH3] + N[Si](N)(N)OO", "free_energy_at_25_C_kJ_per_mol": {"ωB97M-V": -26.0, "PBE0-D3(BJ)": -21.9, "r²SCAN-D4": -31.1, "LC-ωPBE-D3(BJ)": -20.0, "CCSD(T)": -24.3, "ωB97M-V in C-PCM": -28.7}, "energy_without_thermal_terms_by_ωB97M-V_kJ_per_mol": -17.1}, "other_saddles_or_held_points": {"about": "These are the structures' own B3LYP-D4 energies, with no thermal terms, above the reactants' complex. None is on the paths above.", "list": [{"between": ["the products' complex", "an adduct"], "is_a_saddle": true, "energy_kJ_per_mol": 41.1, "changing_bonds_ang": ["Si–N 2.63"]}, {"between": ["intermediate 6", "intermediate 4"], "is_a_saddle": true, "energy_kJ_per_mol": 60.1, "changing_bonds_ang": ["N–H 1.30", "O–H 1.21"]}, {"between": ["intermediate 2", "an adduct"], "is_a_saddle": true, "energy_kJ_per_mol": 61.8, "changing_bonds_ang": ["N–H 1.27", "O–H 1.25", "O–H 1.61"]}]}, "starts_in_the_search": 9908, "series": ["Si–NHSiH₃, with NH₂ or OH on the centre, in which what changes is the number of OH groups on the centre", "Si–NHSiH₃, with NH₂ or F on the centre, in which what changes is the number of F groups on the centre", "Si–NHSiH₃, with NH₂ or H on the centre, in which what changes is the number of H groups on the centre", "Si–NHSiH₃, with NH₂ or CH₃ on the centre, in which what changes is the number of CH₃ groups on the centre", "Si–NHSiH₃, with NH₂ or SiH₃ on the centre, in which what changes is the number of SiH₃ groups on the centre", "Si–NHSiH₃, with NH₂ or OSiH₃ on the centre, in which what changes is the number of OSiH₃ groups on the centre", "Si(NH₂)–NHSiH₃, with NH₂ or NHSiH₃ on the centre, in which what changes is the number of NHSiH₃ groups on the centre", "Si(NH₂)₃ bound to N, in which what changes is the group that leaves", "Si(NH₂)₃ bound to SiH₃ through a bridge, in which what changes is the bridge", "Si(NH₂)₃–NHSiH₃ with each etchant"], "structures_ang": {"the separate cluster": ["N -0.501 1.489 0.628", "Si 0.413 0.029 0.599", "N 2.025 0.571 0.354", "N 0.536 -1.035 1.945", "N -0.399 -0.903 -0.616", "Si -1.293 -0.331 -1.976", "H -0.137 2.301 1.121", "H -1.515 1.454 0.710", "H 2.795 -0.093 0.399", "H 2.219 1.297 -0.332", "H -0.263 -1.604 2.216", "H 1.068 -0.753 2.766", "H -0.229 -1.908 -0.598", "H -1.598 -1.494 -2.849", "H -0.539 0.672 -2.774", "H -2.581 0.309 -1.592"], "the reactants' complex": ["N -0.045 -0.741 -1.420", "Si -1.041 -0.098 -0.155", "N -0.395 1.375 0.480", "N -0.946 -1.295 1.103", "N -2.601 0.263 -0.790", "Si -3.306 -0.234 -2.292", "O 2.861 1.812 -0.106", "O 1.793 2.291 -0.950", "O 2.101 1.390 2.624", "O 1.662 -1.331 2.108", "O 2.621 -0.811 -0.467", "H 0.028 -0.189 -2.276", "H -0.200 -1.717 -1.677", "H -1.027 2.174 0.512", "H 0.134 1.328 1.354", "H -1.518 -1.099 1.927", "H -1.139 -2.257 0.815", "H -3.236 0.769 -0.169", "H -4.688 0.301 -2.345", "H -3.360 -1.714 -2.432", "H -2.540 0.281 -3.457", "H 2.858 0.821 -0.284", "H 0.965 1.982 -0.466", "H 1.972 0.419 2.547", "H 2.377 1.656 1.722", "H 1.793 -2.089 2.698", "H 0.713 -1.379 1.795", "H 1.706 -0.811 -0.859", "H 2.458 -1.096 0.460"], "saddle 1": ["N -1.041 0.955 -1.117", "Si -0.234 1.178 0.525", "N 1.084 2.230 0.315", "N -1.522 1.960 1.356", "N -0.049 -0.295 1.373", "Si -1.182 -1.082 2.418", "O 1.405 -0.257 -0.995", "O 1.406 0.290 -2.350", "O -2.371 -1.576 -1.313", "O 3.842 -0.121 -0.031", "O 0.160 -2.526 -1.222", "H -1.644 1.746 -1.371", "H -1.626 0.091 -1.157", "H 1.989 1.909 -0.015", "H 1.150 3.061 0.896", "H -1.417 2.160 2.350", "H -2.027 2.723 0.908", "H 0.785 -0.838 1.154", "H -0.584 -2.382 2.813", "H -2.488 -1.343 1.756", "H -1.465 -0.297 3.647", "H -2.798 -1.819 -0.478", "H -0.317 0.858 -1.853", "H -1.481 -2.017 -1.287", "H 0.675 -1.649 -1.161", "H 4.348 -0.847 -0.422", "H 2.918 -0.204 -0.427", "H 0.474 -2.959 -2.029", "H 2.010 1.050 -2.283"], "intermediate 1": ["N 0.617 2.301 0.509", "Si 0.520 0.577 0.194", "N 1.854 -0.313 -0.527", "N -0.113 1.019 -1.662", "N -0.992 -0.252 0.468", "Si -1.457 -1.289 1.765", "O 0.943 0.123 1.874", "O 2.266 0.551 2.275", "O 0.894 -2.806 -1.257", "O -0.861 -1.557 -2.968", "O -2.032 2.920 1.243", "H 1.170 2.576 1.319", "H 0.833 2.932 -0.262", "H 2.221 0.012 -1.421", "H 2.645 -0.480 0.093", "H -0.943 1.619 -1.648", "H -0.369 0.169 -2.194", "H -1.673 -0.237 -0.288", "H -2.787 -1.852 1.401", "H -1.615 -0.600 3.073", "H -0.535 -2.437 1.977", "H -0.298 -2.089 -2.351", "H 2.701 -0.295 2.479", "H 0.467 -3.204 -0.484", "H 1.256 -1.926 -0.930", "H -1.086 2.730 0.988", "H -1.772 -1.755 -2.706", "H 0.590 1.518 -2.216", "H -2.442 2.042 1.254"], "saddle 2": ["N -0.505 -2.012 0.863", "Si -0.006 -1.151 -0.534", "N -0.645 -1.151 -2.120", "N 1.081 -2.779 -1.041", "N -0.994 0.391 0.000", "Si -2.716 0.306 0.391", "O 1.489 -0.266 -0.523", "O 2.165 -0.297 0.765", "O 1.591 2.374 -1.447", "O 0.445 1.300 1.853", "O 0.857 3.729 0.918", "H -0.924 -1.560 1.670", "H -0.166 -2.938 1.105", "H -0.404 -1.822 -2.843", "H -1.320 -0.467 -2.447", "H 1.772 -3.000 -0.318", "H 0.523 -3.627 -1.185", "H -0.843 1.117 -0.710", "H -3.289 1.671 0.302", "H -3.445 -0.592 -0.535", "H -2.851 -0.197 1.777", "H 0.102 1.087 2.733", "H 1.585 0.338 1.311", "H 1.565 1.444 -1.132", "H 1.356 2.903 -0.653", "H 1.624 4.121 1.360", "H -0.363 0.847 0.961", "H 0.705 2.850 1.382", "H 1.610 -2.622 -1.903"], "intermediate 2": ["N -1.541 0.098 -0.917", "Si -0.452 0.780 0.222", "N -0.326 2.409 0.727", "N -1.759 0.433 1.658", "N 0.823 1.166 -1.300", "Si 0.258 2.091 -2.732", "O 0.714 -0.185 0.991", "O 0.646 -1.604 0.597", "O 1.579 -1.588 -1.827", "O 2.630 -2.660 1.962", "O -1.548 -2.509 1.680", "H -2.393 -0.373 -0.623", "H -1.243 -0.256 -1.821", "H -0.809 2.781 1.538", "H 0.302 3.095 0.321", "H -2.679 0.859 1.503", "H -1.425 0.775 2.563", "H 1.181 0.236 -1.608", "H -0.629 3.180 -2.279", "H -0.454 1.141 -3.610", "H 1.441 2.647 -3.427", "H 1.857 -2.250 1.460", "H 1.641 1.620 -0.878", "H 1.249 -1.664 -0.869", "H 2.534 -1.739 -1.781", "H -1.323 -2.875 2.547", "H 2.294 -2.807 2.858", "H -0.667 -2.213 1.277", "H -1.901 -0.586 1.770"], "saddle 3": ["N -1.651 0.079 -0.805", "Si -0.805 0.621 0.560", "N -0.562 2.264 0.854", "N -2.007 0.152 1.890", "N 1.166 1.387 -1.602", "Si 0.692 2.383 -2.930", "O 0.566 -0.189 1.027", "O 0.512 -1.619 0.669", "O 1.265 -1.675 -1.863", "O 2.810 -2.518 1.630", "O -1.448 -2.603 2.087", "H -2.056 -0.856 -0.796", "H -1.300 0.299 -1.734", "H 0.031 2.827 0.253", "H -1.267 2.821 1.331", "H -2.977 0.411 1.674", "H -1.775 0.589 2.791", "H 1.302 0.385 -1.778", "H -0.529 1.784 -3.526", "H 1.695 2.538 -4.023", "H 0.384 3.739 -2.409", "H 1.929 -2.171 1.293", "H 1.922 1.725 -1.005", "H 0.986 -1.676 -0.897", "H 2.163 -2.036 -1.865", "H -1.128 -2.863 2.963", "H 2.693 -2.601 2.587", "H -0.629 -2.311 1.571", "H -1.983 -0.885 2.056"], "the products' complex": ["N -0.239 -3.210 -0.254", "Si -0.179 -1.211 -0.441", "N 0.443 -1.131 1.164", "N 0.892 -1.423 -1.813", "N 0.366 2.696 1.711", "Si -1.373 2.649 1.897", "O 0.963 1.252 -0.553", "O -0.308 0.560 -0.636", "O -1.903 2.016 -2.259", "O 3.506 -1.551 -0.777", "O -1.845 -1.331 -0.674", "H 0.685 -3.635 -0.126", "H -0.659 -3.659 -1.074", "H -2.295 2.673 -1.665", "H 0.904 -1.914 1.619", "H 0.937 -0.642 -2.466", "H 0.856 -2.291 -2.344", "H 0.816 1.802 0.277", "H -1.984 3.124 0.634", "H -1.766 1.252 2.180", "H -1.873 3.512 3.003", "H 2.574 -1.488 -1.128", "H 0.892 2.259 2.472", "H 0.797 -0.249 1.521", "H -0.807 -3.491 0.550", "H -1.312 1.480 -1.672", "H 3.449 -1.187 0.119", "H 0.763 3.626 1.557", "H -2.300 -0.489 -0.821"], "saddle 4": ["N 0.139 -1.646 0.695", "Si 0.305 0.340 0.326", "N 1.954 0.019 -0.150", "N 0.295 2.078 -0.321", "N -0.168 0.727 1.950", "Si -0.703 -0.170 3.328", "O -0.959 -0.081 -0.790", "O -1.467 1.029 -1.593", "O -3.347 -1.095 0.176", "O -0.246 0.372 -3.957", "O 2.060 -0.801 -2.855", "H -0.806 -1.960 0.939", "H 0.387 -2.168 -0.152", "H 2.588 0.818 -0.157", "H 2.444 -0.776 0.258", "H 1.114 2.377 -0.853", "H -0.693 1.813 -1.127", "H 0.580 -0.040 -3.619", "H -1.934 -0.954 3.038", "H -0.986 0.793 4.418", "H 0.315 -1.150 3.797", "H -3.261 -1.081 1.141", "H 0.770 -1.984 1.429", "H -0.117 1.725 2.153", "H -2.495 -0.727 -0.151", "H 2.879 -0.422 -3.211", "H -0.732 0.633 -3.135", "H 2.029 -0.495 -1.907", "H 0.054 2.827 0.327"], "intermediate 3": ["N -0.111 -1.604 1.237", "Si -0.038 0.330 0.876", "N -0.146 0.627 2.563", "N -0.182 2.255 0.526", "N 1.470 0.231 0.015", "Si 2.909 -0.689 0.243", "O -1.427 0.056 -0.062", "O -1.513 0.845 -1.299", "O 0.217 -2.913 -1.350", "O -0.310 -0.753 -2.923", "O -3.454 2.522 -0.764", "H -1.024 -1.862 1.622", "H -0.003 -2.141 0.355", "H -0.123 1.555 2.975", "H -0.094 -0.099 3.271", "H 0.679 2.787 0.676", "H -0.468 2.330 -0.461", "H 0.536 -0.337 -3.146", "H 2.764 -1.516 1.465", "H 4.092 0.198 0.405", "H 3.205 -1.597 -0.899", "H 0.022 -2.144 -1.949", "H 0.587 -1.951 1.900", "H 1.584 0.956 -0.695", "H -0.464 -3.569 -1.557", "H -2.726 1.855 -0.984", "H -0.779 -0.089 -2.301", "H -4.278 2.017 -0.817", "H -0.921 2.701 1.076"], "saddle 5": ["N 0.124 0.957 1.780", "Si -0.017 0.185 -0.037", "N 1.117 1.403 -0.587", "N 0.070 -0.651 -1.825", "N -1.674 0.697 -0.246", "Si -3.107 -0.252 -0.308", "O 1.413 -1.395 0.540", "O -0.085 -1.356 0.659", "O -0.313 3.734 -1.341", "O 2.424 -0.695 2.846", "O 1.891 -3.484 -0.992", "H 0.124 1.981 1.800", "H 0.965 0.634 2.282", "H 1.753 1.798 0.104", "H 1.660 1.205 -1.426", "H -0.072 0.024 -2.582", "H 0.970 -1.112 -1.989", "H 2.107 -1.297 3.535", "H -2.843 -1.476 -1.109", "H -3.609 -0.705 1.022", "H -4.199 0.529 -0.944", "H 0.165 2.901 -1.084", "H -0.678 0.653 2.339", "H 1.747 -4.269 -0.445", "H -1.837 1.685 -0.046", "H 1.703 -2.704 -0.384", "H 2.042 -1.052 1.982", "H -1.195 3.433 -1.606", "H -0.647 -1.373 -1.938"], "intermediate 4": ["N 0.297 -0.169 2.221", "Si 0.512 -1.062 0.473", "N 1.878 0.039 0.111", "N 0.758 -1.946 -1.289", "N -0.925 -0.186 -0.182", "Si -2.498 -0.896 -0.274", "O 1.260 -2.445 1.257", "O -0.264 -2.518 1.084", "O 1.080 2.525 -0.727", "O -0.256 2.733 1.659", "O -0.412 1.031 -2.697", "H 0.157 0.852 2.140", "H 1.096 -0.324 2.841", "H 2.465 0.250 0.920", "H 2.514 -0.281 -0.620", "H 0.860 -1.283 -2.062", "H 1.584 -2.551 -1.293", "H 0.180 3.415 2.190", "H -2.433 -2.125 -1.107", "H -3.096 -1.279 1.036", "H -3.430 0.067 -0.917", "H 1.404 1.614 -0.431", "H -0.522 -0.546 2.705", "H -0.631 0.526 -1.869", "H -0.968 0.784 0.138", "H -1.271 1.258 -3.084", "H 0.201 2.759 0.780", "H 0.499 2.305 -1.481", "H -0.039 -2.544 -1.521"], "saddle 6": ["N 0.329 -0.347 2.266", "Si 0.566 -1.076 0.452", "N 1.955 0.004 0.219", "N 0.726 -1.685 -1.398", "N -0.880 0.005 -0.111", "Si -2.523 -0.685 -0.119", "O 1.172 -2.578 1.073", "O -0.352 -2.505 0.888", "O 1.213 2.446 -0.956", "O -0.250 2.541 1.365", "O -0.231 0.785 -2.481", "H 0.231 0.676 2.282", "H 1.122 -0.587 2.868", "H 2.455 0.273 1.066", "H 2.658 -0.324 -0.444", "H 0.503 -0.920 -2.066", "H 1.664 -2.033 -1.615", "H -0.942 3.218 1.393", "H -2.526 -1.843 -1.037", "H -2.913 -1.088 1.248", "H -3.445 0.361 -0.617", "H 1.583 1.631 -0.515", "H -0.502 -0.736 2.720", "H -0.659 0.375 -1.171", "H -0.880 0.884 0.433", "H -1.008 0.962 -3.029", "H 0.234 2.685 0.512", "H 0.620 2.017 -1.636", "H 0.082 -2.456 -1.589"], "intermediate 5": ["N 0.328 -0.355 2.268", "Si 0.569 -1.080 0.453", "N 1.957 0.000 0.226", "N 0.724 -1.674 -1.399", "N -0.880 0.010 -0.103", "Si -2.527 -0.682 -0.107", "O 1.171 -2.585 1.070", "O -0.353 -2.506 0.883", "O 1.204 2.438 -0.965", "O -0.266 2.537 1.346", "O -0.209 0.781 -2.502", "H 0.243 0.669 2.289", "H 1.116 -0.608 2.872", "H 2.455 0.273 1.073", "H 2.660 -0.323 -0.438", "H 0.488 -0.907 -2.063", "H 1.666 -2.009 -1.623", "H -0.947 3.225 1.379", "H -2.533 -1.832 -1.033", "H -2.899 -1.092 1.263", "H -3.449 0.370 -0.590", "H 1.580 1.632 -0.515", "H -0.509 -0.736 2.717", "H -0.664 0.370 -1.141", "H -0.878 0.888 0.444", "H -0.977 0.968 -3.061", "H 0.223 2.683 0.496", "H 0.619 1.995 -1.647", "H 0.090 -2.453 -1.593"], "saddle 7": ["N 2.268 -0.116 -0.629", "Si 0.801 -0.284 0.659", "N 0.239 1.363 0.317", "N -0.156 -1.219 -0.613", "N -0.698 -0.476 1.978", "Si -0.278 0.019 3.662", "O 1.920 -0.193 1.999", "O 1.615 -1.599 1.464", "O 0.450 -0.332 -2.885", "O -1.806 0.854 -3.521", "O -2.351 1.431 -0.815", "H 2.859 -0.952 -0.622", "H 1.913 -0.004 -1.594", "H 0.050 1.944 1.134", "H 0.822 1.923 -0.305", "H -1.169 -1.106 -0.519", "H -1.433 1.402 -0.432", "H -0.938 0.367 -3.338", "H 0.586 -1.002 4.276", "H 0.301 1.375 3.634", "H -1.564 0.068 4.403", "H 0.679 -1.060 -3.481", "H 2.880 0.676 -0.416", "H -1.527 0.033 1.647", "H 0.118 -0.835 -1.763", "H -0.983 -1.462 1.982", "H -2.403 0.182 -3.883", "H -2.220 1.228 -1.768", "H 0.023 -2.226 -0.571"], "intermediate 6": ["N 2.442 0.365 -1.076", "Si 1.053 0.181 0.326", "N 0.304 1.736 -0.154", "N 0.236 -1.016 -0.739", "N -0.325 -0.017 1.752", "Si -0.056 -1.430 2.827", "O 2.229 0.643 1.548", "O 2.132 -0.858 1.260", "O -0.386 -0.146 -3.247", "O -2.932 -0.306 0.387", "O -2.041 1.401 -1.543", "H 2.948 -0.514 -1.215", "H 2.059 0.629 -1.989", "H 0.066 2.339 0.635", "H 0.860 2.312 -0.787", "H -0.696 -1.306 -0.445", "H -1.194 1.563 -1.016", "H -3.696 0.093 0.829", "H 0.153 -2.646 2.021", "H 1.030 -1.142 3.781", "H -1.317 -1.598 3.598", "H -0.656 -0.927 -3.753", "H 3.143 1.067 -0.823", "H -0.332 0.839 2.318", "H -0.112 -0.500 -2.336", "H -1.273 -0.068 1.331", "H -2.705 0.316 -0.353", "H -1.710 0.867 -2.295", "H 0.778 -1.876 -0.843"], "saddle 8": ["N 1.484 0.559 -1.406", "Si 0.430 0.239 0.126", "N -1.044 -0.393 -0.550", "N -0.066 1.901 0.390", "N -1.155 -0.210 2.655", "Si -1.087 -1.893 3.033", "O 1.685 0.001 1.259", "O 1.222 -1.271 0.534", "O -1.282 0.337 -3.257", "O 3.427 -2.250 -0.748", "O -0.938 2.958 -2.123", "H 1.719 -0.306 -1.906", "H 1.021 1.179 -2.080", "H -1.900 0.093 -0.282", "H -1.195 -1.393 -0.423", "H 0.647 2.510 0.796", "H -0.636 2.644 -1.231", "H 3.997 -1.479 -0.890", "H -1.973 -2.323 4.156", "H -1.499 -2.672 1.840", "H 0.306 -2.225 3.417", "H -2.188 0.141 -3.538", "H 2.378 1.003 -1.164", "H -0.699 0.440 3.294", "H -1.217 -0.017 -2.326", "H -2.050 0.180 2.358", "H 2.635 -1.889 -0.278", "H -1.110 2.126 -2.612", "H -0.909 2.008 0.956"]}, "run_times": ["search by a learned potential (OrbMol-v2) plus a model of solvation (29 atoms): 626 s on 32 vCPUs (AMD EPYC).", "convergence of saddles, with the descents to their ends, by B3LYP-D4 in C-PCM water, in PySCF, 13 runs (29 atoms): 280 to 1,020 s each on 8 vCPUs (AMD EPYC, Intel Xeon).", "relaxation of the lowest candidates by B3LYP-D4 in C-PCM water, in PySCF, 9 runs (29 atoms): 46 to 521 s each on 8 vCPUs (AMD EPYC, Intel Xeon).", "vibrations by B3LYP-D4 in C-PCM water, in PySCF, 17 runs (16 to 29 atoms): 174 to 1,227 s each on 16 vCPUs (AMD EPYC, Intel Xeon).", "def2-TZVPD single points in PySCF, in four functionals in SMD water, and in ωB97M-V also in C-PCM and a vacuum, 22 runs (4 to 29 atoms): 22 to 1,708 s each on 4 vCPUs (AMD EPYC, Intel Xeon).", "search by a learned potential (OrbMol-v2) plus a model of solvation, 3 runs (13 to 16 atoms): 116 to 227 s each on 16 vCPUs (AMD EPYC).", "relaxation of the lowest candidates by B3LYP-D4 in C-PCM water, in PySCF, 5 runs (4 to 16 atoms): 19 to 183 s each on 4 vCPUs (AMD EPYC, Intel Xeon).", "vibrations by B3LYP-D4 in C-PCM water, in PySCF, 4 runs (4 to 13 atoms): 13 to 307 s each on 4 vCPUs (AMD EPYC, Intel Xeon).", "search by a learned potential (OrbMol-v2) plus a model of solvation, 2 runs (4 to 7 atoms): 22 to 60 s each on 4 vCPUs (AMD EPYC)."]}